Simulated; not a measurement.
{"formula": "Ca2LaCuSe4", "space_group": "Cmcm", "property": "effective masses", "method": {"name": "r²SCAN+rVV10 without spin–orbit coupling or phonons, as the bare bands' conductivity masses, averaged over each edge's carriers at 300 K", "program": "The DFT code and BoltzTraP2 26.3.1", "known_error": "In our tests against HSE06 with spin–orbit coupling, r²SCAN's mean masses were 8% off for the electrons of 12 semiconductors and 13% off for the holes of nine, which were mostly too light."}, "notes": ["A carrier's mass is the harmonic mean over directions.", "The distance to the next band is the least at one k-point, among the states within 0.1 eV of the edge.", "Coordinates of k are in the reciprocal axes of the conventional cell.", "The remaining notes are on the crystal's structure and ground state.", "r²SCAN+rVV10 puts Cu's and Ag's filled d levels too high, so such a compound's gap is typically 0.6 to 1.1 eV too narrow, and can close."], "structure": {"cell": {"a": 4.103, "b": 13.42, "c": 14.256}, "sites": [["Ca", "8f", 0, 0.3685, 0.0605], ["La", "4c", 0, 0.1148, 0.25], ["Cu", "4c", 0, 0.8475, 0.25], ["Se", "4a", 0, 0, 0], ["Se", "4c", 0, 0.4493, 0.25], ["Se", "8f", 0, 0.2771, 0.625]], "relaxed_in": "r²SCAN+rVV10", "starting_structure": "a calculated one from the Alexandria database"}, "values": {"electron_mass_mₑ": 0.5, "electron_masses_by_direction_mₑ": {"along a": 0.41, "along b": 0.52, "along c": 0.61}, "electron_density_of_states_mass_mₑ": 0.49, "effective_density_of_conduction_states_at_300_K_per_cm3": 8.5e+18, "conduction_bottom_at": "zone-boundary point k = (0, 1, 0)", "distance_to_the_next_conduction_band_eV": 0.31, "hole_mass_mₑ": 0.9, "hole_masses_by_direction_mₑ": {"along c": 0.43, "along b": 1.9, "along a": 2.0}, "hole_density_of_states_mass_mₑ": 1.2, "effective_density_of_valence_states_at_300_K_per_cm3": 3.2e+19, "valence_top_at": "Γ", "distance_to_the_next_valence_band_eV": 0.06}, "ground_state": {"method": "r²SCAN+rVV10", "program": "dft", "energy_above_hull_meV_per_atom": 37, "magnetic_order": "none"}, "run_times": {"this_property": ["r²SCAN+rVV10 single point with band energies, 6 runs (16 atoms, 24 k-points): from 13 s (bands at 21 k-points) to 37 s (bands at 320 k-points) on 16 vCPUs (AMD EPYC), summing to 2.5 min.", "BoltzTraP2, band interpolation and Boltzmann transport (16 atoms, 6 bands, 414 irreducible k-points): 16 s on 4 vCPUs (AMD EPYC).", "Together these used 41 vCPU-minutes."]}}